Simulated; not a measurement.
{"material": "amorphous SiO₂/largely crystalline HfO₂ with an oxide layer of 50% Dy and 50% Ge", "family": "dipole layers between amorphous silica and largely crystalline hafnia", "design": {"dopant": "Ge", "codopant": "Dy", "share": 50}, "added_cations_1e14_per_cm2": {"Dy": 3.63, "Ge": 3.63}, "method": "Learned potentials made this structure. NEP89 quenched the two films, and PET-MAD relaxed them, and then, with every mass set to 25 u, melted the middle of the stack at 5000 K, held it at 3200 K for 4.5 ps, cooled it to 1400 K in 9 ps and then to 100 K, and relaxed it. r²SCAN in our DFT code at 500 eV (PAW, Γ point, dipole correction) then relaxed it for up to 12 steps, towards 0.12 eV/Å. Atoms tagged 0 stayed where the potentials put them, and those tagged 2 moved as one body. The undoped stacks' and crystalline oxides' values were calculated beforehand in our DFT code, with the same PAW files. A threshold shift is the vacuum step of a blank, which is the same stack with a layer of HfO₂, less this stack's. The learned potential is poor for open 4f shells, so it melted Y in place of Dy, and only the DFT relaxation tells the two apart. There Dy is trivalent, with its 4f electrons held in the core, so their levels are left out of the gap.", "check_against_measurements": "This method missed its check: for six elements, differences between mean shifts were 0.32 V off, where 0.25 was allowed and predicting no change gives 0.44. That supports a large change's direction, and not its size. The other quantities are unchecked. Measured with Dy alone, in other stacks: about −0.25 V from a 1 nm cap, of which an unknown share reached the interface (Van Elshocht et al., Journal of Vacuum Science and Technology B 27, 209, 2009). No measured shift was compared for Ge.", "limits": "There is no silicon channel, gate metal or fixed charge, and the layer was put at the interface by hand. The potentials have no explicit long-range electrostatics. PET-MAD's energies favour large dipoles more than r²SCAN's do, so it probably exaggerates differences between layers. The slab's free faces can set its gap. The melt's height is fixed by an assumed volume for each oxide, which the added thickness mostly repeats.", "note": "This is one small glass. Its step scatters from glass to glass by 0.6 to 1.2 V, depending on the layer, so only the mean of many is a prediction. A state's shares are as our DFT code divides it among the atoms, and another division would give other shares.", "caution": "Some of these results are doubtful; see the notes after them.", "zero_of_the_shifts": "The blank only adds HfO₂ to HfO₂, which should shift nothing, yet its vacuum step lies 0.26 ± 0.05 V from that of the stack with no layer, for an unknown cause. So the zero of these shifts is unsure by about that much, and those from the blank were mostly more negative than the measured ones. This layer's mean shift is negative from the blank and positive from the stack with no layer, so the calculation doesn't show which way it moves a threshold.", "threshold_shift_of_all_cells_V": {"mean": -0.188, "standard_error": 0.068, "cells": 127, "mean_from_the_stack_with_no_layer": 0.074}, "r2SCAN": {"vacuum_step_hafnia_less_silica_eV": -0.856, "slab_gap_eV": 4.375, "highest_filled_state_shares": {"O": 0.96, "Si": 0.01, "Hf": 0.0, "Dy": 0.0, "Ge": 0.02}, "lowest_empty_state_shares": {"O": 0.46, "Si": 0.02, "Hf": 0.47, "Dy": 0.02, "Ge": 0.04}, "threshold_shift_V": -0.77, "largest_force_left_eV_per_angstrom": 0.292, "dopants": {"Dy": {"effective_coordination_number": 4.88, "oxygen_bond_angstrom": 2.266, "share_of_its_oxygens_on_Si": 0.63, "share_of_its_oxygens_on_Hf": 0.32}, "Ge": {"effective_coordination_number": 4.14, "oxygen_bond_angstrom": 1.777, "share_of_its_oxygens_on_Si": 0.5, "share_of_its_oxygens_on_Hf": 0.38}}, "Si_O_Si_bridges": 40, "oxygens_on_one_Si": 16, "O_O_bonds": 0}, "structure_from_the_learned_potentials": {"cell_angstrom": [10.5, 10.5, 29.0], "elements": "O Si O O O O O O O O O O O Si Si Si O O Si Si O O O O Si Si O Si Si O Si O Si O O O O Si O Si Si O O O Si O O O O O Si O O O O O O O Si O Si O Si O O Si Si Si Si O O O O Hf O O O Hf O O O Hf O O Hf O O Hf Hf O O Hf O O O O Hf O O O O Hf Hf O Hf O Hf Hf O Hf O O O Hf O O Hf O O Hf O O O Hf Hf O Hf O O O O Hf Hf O O Hf O O O O O Hf O O Dy O Dy Dy O O O O O O O Ge O O Ge O Ge O Ge Dy O O", "tags": "1001100011101111001100100000111001101100011111010110100111100001110011001211212221112211222111111221212222212112122211212211211122122112211122211111111111111111111111", "positions_angstrom": [[9.738, 4.989, 12.674], [8.002, 7.991, 6.009], [7.133, 3.147, 7.38], [7.824, 6.589, 9.486], [2.278, 6.54, 10.825], [8.863, 3.274, 5.472], [6.727, 7.056, 5.622], [1.797, 2.548, 8.459], [3.029, 7.888, 12.917], [3.878, 3.758, 13.192], [5.827, 8.107, 8.998], [3.029, 1.208, 6.545], [9.554, 10.494, 11.792], [6.309, 0.254, 13.793], [9.123, 6.056, 13.768], [3.846, 4.301, 14.758], [7.755, 9.486, 5.347], [6.931, 1.698, 5.123], [4.514, 3.61, 11.697], [1.148, 9.995, 15.318], [6.109, 5.636, 7.755], [7.339, 0.576, 7.484], [0.212, 2.993, 10.516], [2.779, 5.827, 8.361], [5.842, 5.8, 6.168], [6.678, 1.872, 8.25], [9.803, 2.257, 7.928], [6.895, 0.259, 5.925], [4.769, 9.199, 9.486], [0.617, 3.648, 16.416], [2.493, 8.08, 11.436], [10.271, 7.116, 8.14], [10.006, 3.238, 6.609], [10.312, 10.163, 14.291], [8.989, 1.976, 13.433], [5.298, 10.439, 5.927], [4.954, 6.015, 9.992], [5.813, 1.248, 10.93], [10.113, 4.796, 7.055], [2.876, 5.554, 6.761], [8.895, 7.682, 8.799], [6.897, 1.948, 9.877], [4.44, 2.079, 11.112], [3.589, 8.662, 10.403], [10.396, 9.795, 10.607], [0.387, 0.486, 9.6], [8.03, 8.326, 7.594], [3.295, 4.292, 10.751], [1.516, 6.285, 6.176], [6.101, 1.206, 15.124], [9.233, 0.413, 13.307], [4.183, 9.732, 8.093], [6.448, 1.228, 12.447], [0.881, 2.665, 5.96], [4.234, 6.1, 6.037], [9.369, 8.785, 9.863], [4.942, 10.24, 17.743], [1.141, 8.951, 11.23], [3.356, 5.717, 9.893], [3.01, 3.944, 6.568], [10.464, 6.344, 6.716], [6.355, 4.455, 5.353], [4.367, 0.51, 7.131], [2.678, 5.403, 14.795], [8.751, 7.545, 13.355], [6.22, 6.556, 9.089], [2.219, 2.569, 6.879], [7.271, 3.165, 5.767], [0.39, 2.08, 9.193], [5.571, 10.282, 10.368], [9.401, 7.14, 5.71], [5.075, 1.674, 8.033], [9.253, 9.706, 18.272], [9.175, 10.13, 23.449], [3.952, 9.977, 19.987], [0.457, 10.039, 20.049], [5.674, 8.667, 22.055], [9.193, 5.906, 19.737], [2.175, 0.89, 21.869], [2.175, 3.415, 22.057], [7.425, 0.924, 23.825], [7.55, 8.381, 18.344], [3.882, 4.762, 19.995], [0.451, 4.76, 19.905], [7.424, 7.548, 22.345], [3.923, 6.174, 23.816], [0.503, 8.798, 16.268], [3.81, 3.447, 18.479], [2.175, 10.132, 23.45], [3.926, 8.982, 23.876], [9.173, 0.884, 21.866], [5.574, 0.608, 19.737], [7.39, 2.019, 20.231], [9.107, 4.501, 18.209], [2.169, 2.134, 18.364], [2.011, 7.203, 18.089], [7.498, 3.34, 18.672], [3.925, 0.924, 23.82], [2.175, 8.665, 22.058], [7.512, 7.284, 20.158], [5.675, 6.141, 21.864], [2.169, 5.969, 19.753], [3.924, 2.299, 22.35], [9.174, 3.41, 22.06], [5.675, 4.883, 23.446], [7.422, 3.734, 23.875], [3.923, 7.55, 22.347], [0.356, 3.264, 18.497], [7.424, 8.982, 23.872], [3.814, 8.513, 18.146], [4.082, 2.1, 20.058], [0.426, 3.731, 23.875], [7.414, 4.795, 20.077], [5.676, 10.133, 23.449], [9.176, 8.661, 22.057], [0.422, 6.172, 23.825], [9.164, 0.615, 19.737], [3.826, 7.274, 20.095], [9.178, 6.134, 21.864], [2.2, 0.626, 19.739], [2.169, 6.138, 21.866], [3.925, 3.733, 23.875], [2.262, 4.686, 18.075], [0.448, 8.652, 18.53], [0.424, 7.545, 22.35], [10.021, 6.253, 15.105], [5.649, 5.936, 19.74], [2.156, 9.759, 18.215], [0.425, 8.981, 23.877], [7.424, 6.175, 23.817], [6.218, 1.794, 17.904], [2.174, 4.882, 23.448], [7.424, 2.297, 22.351], [0.438, 7.308, 20.189], [9.277, 7.233, 18.152], [0.425, 2.296, 22.349], [5.674, 3.416, 22.055], [3.347, 3.068, 15.791], [5.672, 7.464, 18.365], [0.382, 2.024, 20.208], [5.677, 0.89, 21.868], [9.175, 4.882, 23.449], [0.422, 0.922, 23.821], [9.163, 2.018, 18.291], [1.297, 5.908, 16.287], [1.234, 0.958, 16.033], [1.199, 4.042, 12.124], [8.874, 8.451, 15.296], [7.311, 9.657, 16.625], [5.684, 4.359, 18.267], [5.22, 7.141, 14.022], [7.228, 9.96, 19.647], [7.842, 10.136, 13.857], [5.307, 4.738, 15.327], [7.296, 7.044, 16.117], [6.174, 0.465, 16.714], [3.872, 8.129, 16.161], [2.52, 9.682, 14.594], [1.6, 2.562, 15.448], [5.102, 9.732, 13.743], [3.944, 8.47, 14.381], [7.633, 5.27, 14.055], [6.291, 6.194, 14.989], [7.924, 3.582, 12.567], [6.03, 4.067, 11.69], [1.331, 2.773, 13.759]]}, "structure_after_r2SCAN": {"cell_angstrom": [10.5, 10.5, 29.0], "elements": "O Si O O O O O O O O O O O Si Si Si O O Si Si O O O O Si Si O Si Si O Si O Si O O O O Si O Si Si O O O Si O O O O O Si O O O O O O O Si O Si O Si O O Si Si Si Si O O O O Hf O O O Hf O O O Hf O O Hf O O Hf Hf O O Hf O O O O Hf O O O O Hf Hf O Hf O Hf Hf O Hf O O O Hf O O Hf O O Hf O O O Hf Hf O Hf O O O O Hf Hf O O Hf O O O O O Hf O O Dy O Dy Dy O O O O O O O Ge O O Ge O Ge O Ge Dy O O", "tags": "1001100011101111001100100000111001101100011111010110100111100001110011001211212221112211222111111221212222212112122211212211211122122112211122211111111111111111111111", "positions_angstrom": [[9.847, 5.062, 12.412], [8.002, 7.991, 6.009], [7.133, 3.147, 7.38], [7.833, 6.582, 9.49], [2.291, 6.5, 10.795], [8.863, 3.274, 5.472], [6.727, 7.056, 5.622], [1.797, 2.548, 8.459], [2.764, 7.939, 12.878], [4.016, 3.477, 12.985], [5.803, 8.064, 8.905], [3.029, 1.208, 6.545], [9.523, 10.629, 11.597], [6.333, 0.274, 13.588], [9.157, 6.123, 13.462], [3.853, 4.249, 14.411], [7.755, 9.486, 5.347], [6.931, 1.698, 5.123], [4.598, 3.5, 11.486], [1.18, 10.107, 15.041], [6.109, 5.636, 7.755], [7.339, 0.576, 7.484], [0.125, 3.016, 10.487], [2.779, 5.827, 8.361], [5.842, 5.8, 6.168], [6.678, 1.872, 8.25], [9.803, 2.257, 7.928], [6.895, 0.259, 5.925], [4.78, 9.153, 9.454], [0.558, 3.79, 15.976], [2.423, 8.068, 11.337], [10.271, 7.116, 8.14], [10.006, 3.238, 6.609], [10.375, 10.235, 13.991], [8.972, 2.079, 13.271], [5.298, 10.439, 5.927], [4.97, 6.028, 10.004], [5.859, 1.189, 10.792], [10.113, 4.796, 7.055], [2.876, 5.554, 6.761], [8.895, 7.682, 8.799], [6.994, 1.923, 9.832], [4.476, 2.001, 10.844], [3.615, 8.639, 10.41], [10.377, 9.839, 10.492], [0.442, 0.492, 9.498], [8.03, 8.326, 7.594], [3.338, 4.249, 10.647], [1.516, 6.285, 6.176], [6.04, 1.34, 14.792], [9.24, 0.523, 13.126], [4.183, 9.732, 8.093], [6.491, 1.216, 12.262], [0.881, 2.665, 5.96], [4.234, 6.1, 6.037], [9.316, 8.832, 9.811], [4.753, 10.359, 17.286], [1.092, 8.932, 11.064], [3.388, 5.702, 9.868], [3.01, 3.944, 6.568], [10.464, 6.344, 6.716], [6.355, 4.455, 5.353], [4.367, 0.51, 7.131], [2.586, 5.225, 14.165], [8.793, 7.615, 13.036], [6.23, 6.541, 9.089], [2.219, 2.569, 6.879], [7.271, 3.165, 5.767], [0.383, 2.099, 9.182], [5.67, 10.208, 10.267], [9.401, 7.14, 5.71], [5.075, 1.674, 8.033], [9.142, 9.91, 17.806], [9.047, 10.33, 22.975], [3.818, 10.14, 19.574], [0.327, 10.243, 19.608], [5.546, 8.867, 21.582], [9.073, 6.097, 19.258], [2.047, 1.09, 21.395], [2.047, 3.615, 21.583], [7.297, 1.124, 23.351], [7.422, 8.582, 17.945], [3.769, 4.933, 19.54], [0.35, 4.945, 19.368], [7.296, 7.748, 21.871], [3.795, 6.374, 23.343], [0.533, 8.838, 15.9], [3.702, 3.627, 17.97], [2.047, 10.332, 22.976], [3.798, 9.182, 23.403], [9.045, 1.084, 21.392], [5.418, 0.784, 19.317], [7.285, 2.226, 19.767], [8.954, 4.696, 17.741], [2.031, 2.373, 17.937], [1.9, 7.413, 17.739], [7.353, 3.532, 18.204], [3.797, 1.124, 23.346], [2.047, 8.865, 21.584], [7.384, 7.463, 19.711], [5.547, 6.341, 21.39], [2.058, 6.105, 19.294], [3.796, 2.499, 21.876], [9.046, 3.61, 21.587], [5.547, 5.084, 22.972], [7.294, 3.934, 23.401], [3.795, 7.751, 21.873], [0.169, 3.452, 17.975], [7.296, 9.182, 23.398], [3.672, 8.644, 17.831], [3.95, 2.271, 19.591], [0.298, 3.931, 23.401], [7.289, 4.984, 19.611], [5.548, 10.333, 22.975], [9.048, 8.861, 21.583], [0.294, 6.372, 23.351], [9.038, 0.827, 19.265], [3.711, 7.463, 19.643], [9.05, 6.334, 21.39], [2.064, 0.838, 19.28], [2.041, 6.339, 21.393], [3.797, 3.934, 23.401], [2.276, 4.964, 17.518], [0.325, 8.836, 18.126], [0.296, 7.745, 21.877], [10.07, 6.36, 14.79], [5.531, 6.095, 19.275], [2.049, 9.938, 17.806], [0.297, 9.181, 23.403], [7.296, 6.375, 23.343], [6.038, 1.95, 17.512], [2.046, 5.083, 22.974], [7.296, 2.497, 21.877], [0.283, 7.481, 19.742], [9.132, 7.441, 17.693], [0.297, 2.496, 21.875], [5.546, 3.616, 21.581], [3.328, 3.155, 15.574], [5.553, 7.641, 17.914], [0.223, 2.221, 19.718], [5.549, 1.09, 21.394], [9.047, 5.082, 22.975], [0.294, 1.122, 23.347], [9.01, 2.202, 17.785], [1.536, 6.294, 15.764], [1.126, 1.05, 15.801], [1.331, 4.134, 12.061], [8.886, 8.478, 15.008], [7.131, 9.755, 16.232], [5.567, 4.55, 17.799], [5.136, 7.176, 13.616], [7.104, 10.169, 19.209], [7.881, 10.199, 13.679], [5.26, 4.825, 14.955], [7.246, 7.1, 15.648], [6.034, 0.597, 16.358], [3.557, 7.897, 15.784], [2.647, 9.904, 14.457], [1.568, 2.622, 15.18], [5.142, 9.729, 13.543], [3.917, 8.513, 14.138], [7.66, 5.313, 13.625], [6.281, 6.233, 14.512], [8.145, 3.602, 12.087], [6.102, 3.988, 11.426], [1.39, 2.634, 13.474]]}, "notes_on_the_results": {"known_limit": "Where our DFT code holds a lanthanide's 4f shell in the core, it uses pslibrary's PAW files with an added f projector. That projector was set by agreement with VASP, so a repeat in VASP isn't wholly independent. "}, "run_times": ["melt and quench of 2 cells with the learned potential PET-MAD, 64 runs (166 atoms): 1,964 to 5,375 s each on 4 vCPUs (AMD EPYC, Intel Xeon).", "r²SCAN relaxation in our DFT code, 128 runs (166 atoms): 105 to 1,311 s each on 16 vCPUs (AMD EPYC, Intel Xeon).", "HSE06 single point in our DFT code, 4 runs (166 atoms): 472 to 553 s each on 16 vCPUs (AMD EPYC)."]}